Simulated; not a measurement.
{"formula": "CsRhTiS3", "space_group": "P2_1/m", "property": "band gap", "method": {"name": "HSE06, without phonons or spin–orbit coupling", "program": "dft", "known_error": "In our tests HSE06 closed several narrow gaps, of up to 0.3 eV, and an optical one of 0.75 eV. A zero can also be false where the real crystal has a lower symmetry."}, "notes": ["The calculation keeps the crystal's symmetry, so it could miss a gap that needs orbitals or charges to order, or atoms to pair."], "structure": {"cell": {"a": 8.891, "b": 3.616, "c": 9.686, "beta": 115.53}, "sites": [["Cs", "2e", 0.2354, 0.25, 0.2554], ["Rh", "2e", 0.0931, 0.25, 0.6003], ["Ti", "2e", 0.6816, 0.25, 0.1555], ["S", "2e", 0.1392, 0.25, 0.86], ["S", "2e", 0.5224, 0.25, 0.869], ["S", "2e", 0.7644, 0.25, 0.4261]], "relaxed_in": "r²SCAN", "starting_structure": "a calculated one from the Alexandria database"}, "values": {"band_gap_eV": 0.0}, "ground_state": {"method": "r²SCAN", "program": "dft", "energy_above_hull_meV_per_atom": 83, "band_gap_eV": 0.0, "magnetic_order": "none"}, "run_times": {"this_property": ["HSE06 single point with band energies (12 atoms, 70 k-points, bands at 13 k-points): 43 s on 16 vCPUs (Intel Xeon).", "HSE06 single point (12 atoms, 70 k-points): 36 s on 16 vCPUs (Intel Xeon).", "Together these used 21 vCPU-minutes."]}}